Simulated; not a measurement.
{"property": "how strain changes a hop's barrier", "host": "diamond", "formula": "C", "defect": "an interstitial Zr", "symbol": "Zr_i", "method": "Plane-wave PAW DFT, in a supercell of 256 sites with one k-point away from Γ, Gaussian smearing of 0.01 eV and no symmetry, at 0 K and without vibrations, dispersion or spin–orbit coupling. The starts are the lowest form and the highest saddle of the lowest path for long-range travel that a search with elastic bands had found in r²SCAN, without strain and with an older build. r²SCAN relaxed the atoms to 0.005 eV/Å without strain, and to 0.01 at each strain of the series. The saddle, to twice those forces, came from a minimum-mode search that tested its curvature and order once but not its ends, and was mostly followed by relaxations across that mode and our own Newton steps along it. HSE06, PBEsol and DD-r²SCAN each moved the atoms again, without strain. Each method has its own lattice and elastic constants, and its cutoff's middle is 450 eV in r²SCAN, 390 eV in HSE06, 390 eV in PBEsol and 450 eV in DD-r²SCAN. DD-r²SCAN is a dielectric-dependent global hybrid on r²SCAN, whose 17.3% of exact exchange is the inverse of r²SCAN's optical permittivity. Each relaxed cell was searched for lower electronic states. A strained one starts from the unstrained structure and magnetic order, so another form may come lower under strain. Dipoles come from the stress less the perfect supercell's, averaged over the defect's own symmetry.", "known_error": "This kind missed its check against measurements. The main methods missed five measured migration volumes, all small, by 93% of their mean size on average. Only one was in a host with a gap, germanium, where r²SCAN has the right sign but over twice the size. No saddle's anisotropy was checked. A migration volume can depend on the supercell's size, mostly in oxides and Ge. In r²SCAN a larger supercell changed 13 of 77 migration volumes by over 10% and 0.5 Å³, with a median of 19% among those. Ten of them were among the 32 in oxides, and two among the five in Ge.", "definitions": "Strain and stress are positive in tension. The conventional cell's a lies along x and its b in the plane of x and y, and tensors are listed as xx, yy, zz, yz, xz and xy. The elastic dipole is minus the formation energy's slope in the strain, with the atoms' chemical potentials fixed. The relaxation volume is that energy's slope in the pressure, where 1 Å³ is 6.24 meV/GPa. It's the crystal's change of volume at a fixed number of sites. An atom's listed neighbours are only its nearest, and may leave out bonds that are over about a tenth longer. The barrier is the saddle's energy over the lowest form's, which needn't lie beside it, and leaves out the defect's formation. The migration dipole is the saddle's less the mean over the lowest form's orientations, and a positive migration volume means that pressure raises the barrier. Under biaxial strain the crystal is a film on the named plane with a free face, and under uniaxial stress a bar along the named direction with free sides, both by linear elasticity. Slopes are for the printed orientation under each equivalent plane or direction. The series takes at each sign the one that lowers the energy most, as if the defect could turn, and does so for the form and the saddle separately, so it gives the easiest copy of this hop, which needn't be enough for long-range travel. The barrier's slopes hold only while a strain splits the lowest form's orientations by less than kT.", "notes": ["In its lowest form the added Zr has taken a site of C, and the lattice nearby has made room for the C that it ousted.", "In the search its energy depended noticeably on the supercell's size.", "This charge needn't be the stable one at a given Fermi level.", "The series changes the barrier by more than the margin at which the search met another form. No such rival was strained, so at the larger strains this needn't be the barrier to travel.", "HSE06 has no value for the saddle, since its spin was shared out differently.", "DD-r²SCAN has no value for the saddle, since its spin was shared out differently."], "host_crystal": {"space_group": "Fd-3m", "a_b_c_Å": {"r²SCAN": [3.56, 3.56, 3.56], "HSE06": [3.545, 3.545, 3.545], "PBEsol": [3.554, 3.554, 3.554], "DD-r²SCAN": [3.546, 3.546, 3.546]}, "volume_per_atom_Å3": {"r²SCAN": 5.64, "HSE06": 5.57, "PBEsol": 5.61, "DD-r²SCAN": 5.57}, "bulk_modulus_GPa": {"r²SCAN": 451, "HSE06": 471, "PBEsol": 451, "DD-r²SCAN": 471}, "elastic_constants_in_r²SCAN_GPa": {"C11": 1113, "C12": 120, "C44": 588}, "band_gap_eV": {"r²SCAN": 4.36, "HSE06": 5.33, "PBEsol": 4.03, "DD-r²SCAN": 5.62}, "gap_under_pressure_meV_per_GPa": {"r²SCAN": 5.1, "HSE06": 5.3, "PBEsol": 5.0, "DD-r²SCAN": 5.4}}, "lowest_form": {"charge": 0, "net_spin_μB": 0, "structure_in_r²SCAN": {"point_group_within_0.04_Å": "m", "in_words": "One Zr has 12 C at 1.97 to 2.50 Å and 3 C at 2.66 to 2.76 Å, and lies 0.62 Å from a site of C, which in the perfect crystal has 4 neighbours at a mean 1.54 Å. One C lies between the sites, with 3 C at 1.31 to 1.39 Å. One C has 3 C at 1.31 to 1.46 Å, and lies 0.48 Å from a site of C, which in the perfect crystal has 4 neighbours at a mean 1.54 Å. A site of C, which in the perfect crystal has 4 neighbours at a mean 1.54 Å, is empty, with 1 Zr at 1.09 Å and 3 C at 1.64 to 1.71 Å from its middle. In all, the count of empty sites is 1, and that of guests and atoms off their own sites 5. The host's other largest moves are C by 0.36 Å, C by 0.36 Å, C by 0.32 Å and C by 0.30 Å.", "nearest_atoms_Å": ["Zr 0.35 0.35 -1.38", "C 0.74 -0.20 0.72", "C 0.61 -1.40 0.22", "C -1.40 0.61 0.22", "C -0.20 0.74 0.72", "C 1.86 0.15 1.46", "C 0.15 1.86 1.46", "C 1.69 -2.00 -0.54", "C -0.21 -2.04 1.25", "C -1.14 -1.14 -1.37", "C -0.25 1.90 -2.42", "C 1.90 -0.25 -2.43", "C 0.96 0.96 2.38", "C 1.78 1.78 -0.42", "C -1.03 0.83 -3.21", "C 0.83 -1.03 -3.21", "C -0.12 -1.94 -2.28", "C -1.94 -0.12 -2.28", "C 2.62 -1.04 -1.39", "C -1.04 2.62 -1.39"]}, "Bader_charges_and_volumes_in_r²SCAN": "Zr +1.98 e and 9.0 Å³; C -0.17 e and 5.1 Å³; C -0.13 e and 5.8 Å³", "elastic_dipole_eV": {"r²SCAN": [88.3, 88.3, 61.3, 16.2, 16.2, 25.7], "HSE06": [89.1, 89.1, 61.4, 15.9, 15.9, 25.9], "PBEsol": [86.2, 82.1, 59.9, 18.9, 12.2, 25.2], "DD-r²SCAN": [90.4, 90.4, 62.5, 16.2, 16.2, 26.6]}, "relaxation_volume_Å3": {"r²SCAN": 28.2, "HSE06": 27.2, "PBEsol": 27.0, "DD-r²SCAN": 27.6}}, "saddle": {"charge": 0, "net_spin_μB": 0, "structure_in_r²SCAN": {"point_group_within_0.04_Å": "1", "in_words": "One Zr lies between the sites, with 15 C at 1.95 to 2.70 Å. One C lies between the sites, with 3 C at 1.45 to 1.55 Å and 1 Zr at 1.95 Å. One C lies between the sites, with 2 C at 1.38 to 1.40 Å and 1 C at 1.62 Å. A site of C, which in the perfect crystal has 4 neighbours at a mean 1.54 Å, is empty, with 1 C at 1.57 Å and 1 C at 1.83 Å from its middle. A site of C, which in the perfect crystal has 4 neighbours at a mean 1.54 Å, is empty, with 3 C at 1.66 to 1.78 Å from its middle. A site of C, which in the perfect crystal has 4 neighbours at a mean 1.54 Å, is empty, with 2 C at 1.56 to 1.59 Å and 1 C at 1.83 Å from its middle. In all, the count of empty sites is 3, and that of guests and atoms off their own sites 5. The host's other largest moves are C by 0.37 Å and C by 0.31 Å.", "nearest_atoms_Å": ["Zr -0.63 0.71 -0.46", "C -0.86 -1.23 -0.32", "C 1.41 0.91 0.07", "C 0.77 0.11 1.02", "C 0.26 -1.15 0.75", "C 1.28 2.28 0.10", "C -0.25 -1.74 -1.52", "C -2.08 -1.71 0.30", "C 1.60 0.17 -1.43", "C 2.55 0.98 1.22", "C -2.23 0.35 -1.68", "C -1.33 1.30 1.32", "C -0.41 2.23 -1.72", "C -2.16 2.09 0.29", "C -1.29 1.21 -2.54", "C -1.24 3.00 -0.68", "C -3.04 1.14 -0.68", "C 0.57 -0.68 -2.35"]}, "Bader_charges_and_volumes_in_r²SCAN": "Zr +1.92 e and 8.6 Å³; C -0.32 e and 5.8 Å³; C -0.22 e and 5.1 Å³", "elastic_dipole_eV": {"r²SCAN": [62.0, 118.0, 50.2, -6.2, 4.7, -25.3], "PBEsol": [59.5, 111.9, 49.5, -5.8, 4.5, -22.6]}, "relaxation_volume_Å3": {"r²SCAN": 27.3, "PBEsol": 26.2}}, "hop": {"largest_moves_between_its_ends": "C by (0.3, 0.3, 0.7) Å", "barrier_eV": {"r²SCAN": 3.33, "PBEsol": 2.92}, "migration_dipole_eV": {"r²SCAN": [-17.3, 38.7, -29.0, -6.2, 4.7, -25.3], "PBEsol": [-16.5, 35.8, -26.5, -5.8, 4.5, -22.6]}, "migration_volume_Å3": {"r²SCAN": -0.9, "PBEsol": -0.9}, "slopes_of_the_barrier": {"meV_per_%_of_biaxial_strain": {"(0 0 1)": {"r²SCAN": -276, "PBEsol": -262}, "(0 1 0)": {"r²SCAN": 547, "PBEsol": 524}, "(1 0 0)": {"r²SCAN": -134, "PBEsol": -136}}, "meV_per_%_of_strain_under_uniaxial_stress": {"[1 1 0]": {"r²SCAN": 120, "PBEsol": 99}, "[1 -1 0]": {"r²SCAN": -393, "PBEsol": -358}, "[1 0 -1]": {"r²SCAN": 317, "PBEsol": 305}, "[0 1 1]": {"r²SCAN": -3, "PBEsol": -9}, "[1 0 1]": {"r²SCAN": 222, "PBEsol": 213}, "[0 1 -1]": {"r²SCAN": -128, "PBEsol": -125}}}, "classical_rates_with_an_assumed_prefactor_of_1e13_per_s": {"at_400_°C": {"log10_of_hops_per_s": {"r²SCAN": -12.0, "PBEsol": -8.9}, "factor_at_1_GPa_of_pressure": {"r²SCAN": 1.1, "PBEsol": 1.1}, "range_of_the_methods_in_decades": 3.1}, "at_1000_°C": {"log10_of_hops_per_s": {"r²SCAN": -0.2, "PBEsol": 1.4}, "factor_at_1_GPa_of_pressure": {"r²SCAN": 1.1, "PBEsol": 1.1}, "range_of_the_methods_in_decades": 1.6}}}, "agreement_of_the_methods": "Each of the defect's volumes and slopes has 2 to 4 methods. Of the 12 that aren't close to zero, they agree on every sign, and their range is a median 4% of the largest size.", "series_in_r²SCAN": {"hydrostatic_pressure": {"volume_change_%": [-1.5, 0.0, 1.5], "pressure_GPa": [6.97, 0.0, -6.56], "lowest_form": {"change_in_formation_energy_meV": [1203, 0, -1175], "mean_distance_from_Zr_to_its_3_nearest_C_Å": [2.002, 2.011, 2.02]}, "saddle": {"change_in_formation_energy_meV": [1165, 0, -1137], "mean_distance_from_Zr_to_its_6_nearest_C_Å": [2.027, 2.037, 2.047]}, "barrier_eV": [3.295, 3.333, 3.371]}, "biaxial_strain_on_(0 0 1)_unless_another_is_named": {"strain_%": [-2.0, -1.0, 0.0, 1.0, 2.0], "stress_GPa": [-26.07, -12.54, 0.0, 11.62, 22.38], "volume_change_per_unit_strain": 1.78, "lowest_form": {"plane": ["(0 1 0)", "(0 1 0)", null, "(0 0 1)", "(0 0 1)"], "change_in_formation_energy_meV": [2604, 1300, 0, -1629, -3245], "mean_distance_from_Zr_to_its_3_nearest_C_Å": [1.992, 2.002, 2.011, 2.021, 2.031]}, "saddle": {"plane": ["(0 1 0)", "(0 1 0)", null, "(0 0 1)", "(0 0 1)"], "change_in_formation_energy_meV": [1775, 877, 0, -1677, -3332], "mean_distance_from_Zr_to_its_6_nearest_C_Å": [2.01, 2.023, 2.037, 2.047, 2.059]}, "barrier_eV": [2.504, 2.911, 3.333, 3.285, 3.246]}, "uniaxial_stress_along_[1 1 0]_unless_another_is_named": {"strain_%": [-1.0, 0.0, 1.0], "stress_GPa": [-12.3, 0.0, 11.54], "volume_change_per_unit_strain": 0.88, "lowest_form": {"direction": ["[1 0 -1]", null, "[1 1 0]"], "change_in_formation_energy_meV": [440, 0, -1066], "mean_distance_from_Zr_to_its_3_nearest_C_Å": [2.009, 2.011, 2.017]}, "saddle": {"direction": ["[1 0 -1]", null, "[1 -1 0]"], "change_in_formation_energy_meV": [371, 0, -1096], "mean_distance_from_Zr_to_its_6_nearest_C_Å": [2.034, 2.037, 2.041]}, "barrier_eV": [3.264, 3.333, 3.304]}}, "run_times": ["r²SCAN relaxation and search for lower states of the perfect supercell, in the DFT code (256 atoms): 114 s on 8 vCPUs (AMD EPYC).", "r²SCAN relaxation and search for lower states, in the DFT code, 2 runs (257 atoms): 194 to 200 s each on 8 vCPUs (AMD EPYC).", "r²SCAN relaxations and searches for lower states under strain of the perfect supercell, in the DFT code, 6 runs (256 atoms): 117 to 241 s each on 8 vCPUs (AMD EPYC).", "r²SCAN relaxations and searches for lower states under strain, in the DFT code (257 atoms): 1,838 s on 8 vCPUs (Intel Xeon).", "r²SCAN saddle search and search for lower states, in the DFT code (257 atoms): 1,188 s on 8 vCPUs (Intel Xeon).", "r²SCAN saddle searches and searches for lower states under strain, in the DFT code (257 atoms): 6,382 s on 8 vCPUs (Intel Xeon).", "HSE06 relaxation and search for lower states of the perfect supercell, in the DFT code (256 atoms): 571 s on 8 vCPUs (AMD EPYC).", "HSE06 relaxation and search for lower states, in the DFT code (257 atoms): 28 s on one H100.", "HSE06 saddle search and search for lower states, in the DFT code (257 atoms): 186 s on one H100.", "PBEsol relaxation and search for lower states of the perfect supercell, in the DFT code (256 atoms): 39 s on 8 vCPUs (AMD EPYC).", "PBEsol relaxation and search for lower states, in the DFT code (257 atoms): 251 s on 8 vCPUs (Intel Xeon).", "PBEsol saddle search and search for lower states, in the DFT code (257 atoms): 212 s on 8 vCPUs (AMD EPYC).", "DD-r²SCAN relaxation and search for lower states of the perfect supercell, in the DFT code (256 atoms): 37 s on one H200.", "DD-r²SCAN relaxation and search for lower states, in the DFT code (257 atoms): 57 s on one H100.", "DD-r²SCAN saddle search and search for lower states, in the DFT code (257 atoms): 299 s on one H100."]}